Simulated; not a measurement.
{"property": "capture of carriers at a defect's level", "host": "germanium", "formula": "Ge", "space_group": "Fd-3m", "defect": "a vacancy of Ge next to an interstitial F", "symbol": "v_Ge–F_i", "level": "(+1/0)", "series": ["Capture at the levels of v_Ge–F_i in germanium", "Capture at the (+1/0) level of v_Ge in germanium, alone and with a neighbouring defect", "Capture at the (+1/0) level of F_i in germanium, alone and with a neighbouring defect"], "method": "Every value is calculated by DFT, and not measured, in our plane-wave PAW DFT code. Each is under its method's name: the screened hybrid HSE06; DD-r²SCAN, which is r²SCAN with a share of 1/ε∞ = 0.065 of unscreened exact exchange; the middle-range hybrid HISS; or plain r²SCAN, whose gap is too narrow. The cell has 216 sites, on the measured lattice (at 298 K, doi:10.1107/S0021889875010965), with a shifted 2×2×2 k-mesh and smooth cutoffs centred on 510 eV (HSE06 and HISS) and 570 eV (DD-r²SCAN and r²SCAN). The defect's runs and the band edges take large frozen cores for Ge. Each charge's start came from a search of many sites, shapes and spins in r²SCAN and HSE06, on an earlier build. HSE06 relaxed those starts. To find two states that a downhill path joins, one charge's structure is then given the other charge and relaxed. Each method relaxed both states at those spins, and followed each along the line through the minima, with closed shells kept unpolarised. Lower electronic states were searched for at both minima's structures, and not at the other points. The points take a looser SCF tolerance than the default, which moved a test's energy by under 0.2 meV. Where the carrier leaves its orbital on the defect, the difference of the two curves is extended as a straight line. Levels have Kumagai and Oba's correction (Phys. Rev. B 89, 195205), and count from that method's own band edges. Cross-sections follow Alkauskas, Yan and Van de Walle (Phys. Rev. B 90, 075202), on each method's anharmonic curves. All take HSE06's electron–phonon coupling with the bands within 26 meV of the edge, uncorrected for the cell's charge, and a point charge's Sommerfeld factor at HSE06's harmonic mean mass. That analysis is by our own code. There is no spin–orbit coupling, dispersion term, vibrational entropy or narrowing of the gap by vibrations.", "lab_check": {"result": "This kind missed most of the marks that were set before it was compared with measurements. Only its levels passed. The figures are HSE06's, mostly for Si, Ge and GaN, and no gate oxide or silicon nitride was checked.", "levels": "Passed in HSE06 and DD-r²SCAN, and missed in the other two. 55 of 57 were found, and missed by 0.13 eV on average (10% of the gap), and by up to 0.67. DD-r²SCAN's missed by 0.13, HISS's by 0.18 and r²SCAN's by 0.28. Differences within a host missed by 0.14 eV, which is 90% of their mean size, though those over 0.2 eV had the right sign in 93% of pairs. The only three in oxides (Ga₂O₃ and ZnO) were all about 0.4 eV too shallow (34 to 71% of their depth). HSE06's gaps of GaN and AlN are 8% too narrow, and the other hybrids' 5 to 16% too wide. Oxides' gaps may be further off.", "relaxation_energies": "Missed. 20 were too large by 0.17 eV on average (53% of the measured mean), as an offset and not a factor, and the other hybrids' were larger still. In GaN about 0.07 eV of that comes from how the measured ones are defined. Changes within a host were good to 28%, and those over 0.1 eV had the right sign in 96% of pairs. Ten phonon energies were 37% too low, largely as they leave out the ions beyond the cell.", "light": "Missed. All 16 energies were too low, by 0.45 eV on average (17%; DD-r²SCAN's missed by 12% and HISS's by 11%) and by up to 1.3 in ZnO, though changes over 0.2 eV within a host all had the right sign. Ten widths in GaN were within 11% on average, but their order was unreliable.", "cross_sections": "Missed badly. 30 of 44 got a value. The 16 that release under three times their relaxation energy were off by a median factor of 10, and by up to 10⁵. The other 14 were off by a median factor of about 6,000, and by up to 10¹⁰ or more, nearly all too low, as were all 7 at attractive centres.", "barriers": "Missed. The cross-sections' own had a value for only 11, which missed by 0.02 eV on average, or as much as their size. Of the 16 classical barriers on the curves, 8 were under 0.1 eV, and the rest were 0.12 to 2.3 eV. So a high barrier or a small cross-section here doesn't show that the real capture is slow."}, "known_error": "A random sample, of 69 levels of 25 defects, was repeated in HSE06 in a cell about twice as large, at one k-point. In gaps over 2 eV the levels moved by 0.3% of the gap on average, the relaxation energies by 1.5% of their mean and the barriers by 5% of theirs. In narrower gaps those were 1.3%, 7% and 27%, the last mostly in a few cases. Cross-sections typically moved under twofold, but at worst by over 10⁵ (in Ge). By the later, fuller set of those repeats, about one in nine distances between the minima, and one in seven Huang–Rhys factors, moved by 10% or more. Searching 26 crossings in all coordinates changed their barriers by about 20% of their mean, and lowered 5 by over 0.1 eV. In a small cell, VASP's HSE06 repeated 172 sums of the two relaxation energies to 0.3% of their mean in the wider gaps, and to 0.5% in the narrower. In one more it ended in another electronic state, and was 55% higher. A barrier that rests on an extended curve is rough. Searching 61 defects again, with three times the random moves, found a lower state at 7 of their 183 stable charges (4%).", "definitions": "Q is the mass-weighted distance along the straight line from the higher charge's minimum (x = 0) to the lower's (x = 1). A charge's relaxation energy is its energy at the other's structure above its own minimum. Its phonon energy is from the cell's curvature along Q about that minimum, and its Huang–Rhys factor counts the phonons in its relaxation. A barrier on the curves is the least classical energy at which the two states meet, with the carrier at its band's edge. Tunnelling or a crossing off the line can make a real activation energy far lower, and a repulsive centre's field adds to it. Marcus's is (released − λ)²/4λ, for the mean relaxation energy λ, where the two are within twofold. A capture is inverted if it releases more than the final charge's relaxation energy. Light's energies are vertical ones, between the level and that band's edge. They're given where they lie in the gap and both charges keep the carrier on the defect, and don't show that it glows. A width is at half height, for a Gaussian. It takes one vibration along the line for all those in the cell, and so is narrower than they would give wherever soft and stiff ones both take part. A cross-section is for direct capture by many phonons alone, into one final structure, and is the coefficient over √(3kT/m), with the density-of-states mass. It leaves out capture through excited or hydrogen-like states, other vibrations, Auger capture and light, so a real one can be far larger. The carrier is taken to be in its band, though many oxides trap holes by themselves. A host's atom between the sites, with an empty site beside it, has sometimes just swung aside by about 1 Å, with its bonds whole. A small v is a vacancy.", "notes_with_values_in_HSE06_unless_they_name_another_method": ["Some of these results are doubtful; see the notes after them."], "band_gap_eV": {"HSE06": 0.79, "DD-r²SCAN": 0.71, "HISS": 1.06, "r²SCAN": 0.45}, "level_above_valence_band_eV": {"HSE06": 0.07, "DD-r²SCAN": 0.0, "HISS": 0.2, "r²SCAN": -0.1}, "distance_between_the_minima_u½Å": {"HSE06": 4.27, "DD-r²SCAN": 3.61, "HISS": 3.95, "r²SCAN": 3.23}, "longest_move_of_an_atom_Å": {"HSE06": 0.42, "DD-r²SCAN": 0.35, "HISS": 0.4, "r²SCAN": 0.3}, "states": [{"charge": 1, "net_spin_μB": 0, "structure_in_HSE06": "One F lies between the sites, with 1 Ge at 1.83 Å. A 4-fold site of Ge is empty, 1.14 Å from the F.", "relaxation_energy_eV": {"HSE06": 0.16, "DD-r²SCAN": 0.11, "HISS": 0.2, "r²SCAN": 0.06}, "phonon_energy_meV": {"HSE06": 10, "DD-r²SCAN": 10, "HISS": 12, "r²SCAN": 9}, "Huang_Rhys_factor": {"HSE06": 15.0, "DD-r²SCAN": 11.0, "HISS": 17.0, "r²SCAN": 7.0}}, {"charge": 0, "net_spin_μB": 1, "structure_in_HSE06": "One F lies between the sites, with 1 Ge at 1.79 Å. A 4-fold site of Ge is empty, 1.08 Å from the F.", "relaxation_energy_eV": {"HSE06": 0.15, "DD-r²SCAN": 0.13, "HISS": 0.15, "r²SCAN": 0.08}, "phonon_energy_meV": {"HSE06": 10, "DD-r²SCAN": 10, "HISS": 11, "r²SCAN": 9}, "Huang_Rhys_factor": {"HSE06": 15.0, "DD-r²SCAN": 13.0, "HISS": 13.0, "r²SCAN": 9.1}}], "electron_capture": {"reaction": "v_Ge–F_i(+1) + e⁻ → v_Ge–F_i(0)", "centre": "attractive", "energy_released_eV": {"HSE06": 0.72, "DD-r²SCAN": 0.7, "HISS": 0.87, "r²SCAN": 0.54}, "barrier_rests_on_an_extended_curve_in": "HSE06, DD-r²SCAN and HISS", "barrier_on_the_curves_eV": {"HSE06": 0.61, "DD-r²SCAN": "1.0 to over 2.5, by where the extension begins", "HISS": 0.63, "r²SCAN": "not found, as the level stops moving"}, "Marcus's_barrier_eV": {"HSE06": 0.53, "DD-r²SCAN": 0.72, "HISS": 0.69, "r²SCAN": 0.79}, "emitted_light_eV": {"HSE06": 0.58, "DD-r²SCAN": 0.58, "HISS": 0.72}, "doubts_on_the_cross_section": "In HSE06 the capture releases over three times its relaxation energy, where one vibration gives far too little, and other routes usually take over. An attractive centre often captures much faster through its hydrogen-like states.", "direct_multiphonon_cross_section_at_300_K_cm²": {"HSE06": 4.9e-22, "HISS": 1.7e-22}, "its_range_among_the_hybrids_in_decades": 0.5, "in_HSE06": {"coupling_eV_per_u½Å": 0.0081, "coupling_taken_at": "v_Ge–F_i(0)", "Sommerfeld_factor_at_300_K": 3.8, "coefficient_at_300_K_cm³_per_s": 1.2e-14, "cross_section_cm²": {"150 K": "under 1e-24", "450 K": 6.5e-20}, "its_activation_energy_near_300_K_eV": 0.34}}, "hole_capture": {"reaction": "v_Ge–F_i(0) + h⁺ → v_Ge–F_i(+1)", "centre": "neutral", "energy_released_eV": {"HSE06": 0.07, "DD-r²SCAN": 0.0, "HISS": 0.2, "r²SCAN": -0.1}, "barrier_on_the_curves_eV": {"HSE06": 0.02, "DD-r²SCAN": 0.04, "HISS": 0.0, "r²SCAN": 0.1}, "Marcus's_barrier_eV": {"HSE06": 0.01, "DD-r²SCAN": 0.03, "HISS": 0.0, "r²SCAN": 0.1}, "absorbed_light_that_frees_the_carrier_eV": {"HSE06": 0.22, "DD-r²SCAN": 0.13, "HISS": 0.34}, "direct_multiphonon_cross_section_at_300_K_cm²": {"HSE06": 4.1e-15, "DD-r²SCAN": 4.4e-15, "r²SCAN": 4.1e-15}, "its_range_among_the_hybrids_in_decades": 0.0, "in_HSE06": {"coupling_eV_per_u½Å": 0.021, "coupling_taken_at": "v_Ge–F_i(0)", "Sommerfeld_factor_at_300_K": 1.0, "coefficient_at_300_K_cm³_per_s": 7.7e-08, "cross_section_cm²": {"150 K": 4.1e-15, "450 K": 3.5e-15}, "its_activation_energy_near_300_K_eV": -0.01}}, "agreement_between_methods": {"the_level_lies": {"in the gap's lower half": "HSE06, DD-r²SCAN and HISS", "outside the gap": "r²SCAN"}, "the_lower_barrier_on_the_curves_is": {"the hole's": "HSE06 and HISS"}, "the_electron's_capture_is": {"inverted": "HSE06, DD-r²SCAN, HISS and r²SCAN"}, "the_hole's_capture_is": {"not inverted": "HSE06, DD-r²SCAN, HISS and r²SCAN"}, "range_of_λ_among_the_hybrids_as_percent_of_its_mean": 37}, "atoms_in_HSE06": {"orbital_that_takes_the_carrier": "By Löwdin's projections at x = 0.5 and one k-point, which can make like atoms differ, it has 37% on Ge4 (mostly p) and 8% on Ge3 (mostly p), and 16% on the half of the atoms that is furthest from the defect.", "bonds_and_near_distances_that_change_most_Å_from_+1_to_0": ["Ge3–Ge4 4.036 → 3.731", "Ge2–Ge4 4.034 → 3.732", "Ge3–Ge2 3.179 → 3.074", "Ge1–F1 1.834 → 1.794", "Ge8–Ge10 2.487 → 2.448", "Ge1–Ge7 2.475 → 2.440", "Ge7–Ge9 2.475 → 2.446", "Ge5–Ge4 2.430 → 2.452", "Ge6–Ge4 2.430 → 2.452"], "shortest_distances_between_a_vacancy's_neighbours_Å": ["Ge–Ge 3.18 → 3.07 (4.00 in the perfect crystal)", "Ge–Ge 4.03 → 3.73 (4.00 in the perfect crystal)", "Ge–Ge 4.04 → 3.73 (4.00 in the perfect crystal)", "Ge–Ge 4.09 → 4.19 (4.00 in the perfect crystal)", "Ge–Ge 4.09 → 4.19 (4.00 in the perfect crystal)", "Ge–Ge 4.32 → 4.32 (4.00 in the perfect crystal)"], "columns": "atom | place at x = 0, in Å from the defect's middle | move to x = 1, in Å | moments at x = 0 and 1, in μB", "nearest_atoms": ["F1 | -0.14 0.54 0.14 | -0.24 -0.26 0.23 | 0.00 0.03", "Ge1 | -1.36 1.12 1.36 | -0.12 0.02 0.12 | 0.00 0.01", "Ge2 | -0.96 -1.97 -1.28 | 0.05 0.00 0.02 | 0.00 0.03", "Ge3 | 1.28 -1.97 0.96 | -0.02 0.00 -0.06 | 0.00 0.03", "Ge4 | 1.69 1.04 -1.69 | -0.13 -0.23 0.13 | 0.00 0.41", "Ge5 | 2.98 2.33 -0.08 | -0.04 -0.05 -0.08 | 0.00 0.04", "Ge6 | 0.08 2.33 -2.98 | 0.08 -0.05 0.04 | 0.00 0.04", "Ge7 | -2.65 -0.55 2.65 | -0.08 0.01 0.08 | 0.00 0.00", "Ge8 | 2.97 -0.60 -2.97 | 0.03 0.05 -0.03 | 0.00 0.06", "Ge9 | -4.08 0.88 4.08 | -0.05 0.01 0.05 | 0.00 0.00", "Ge10 | 4.37 0.89 -4.38 | 0.02 -0.01 -0.02 | 0.00 0.04"]}, "curves_in_HSE06": {"columns": "x | Q in u½Å | the cell's energy in eV above its own minimum, of v_Ge–F_i(+1) | of v_Ge–F_i(0). Brackets mark a point that the curve leaves out, as one charge's electrons are changing their state there or before it, and a dash one that wasn't obtained.", "points": ["-2.70 | -11.55 | 2.570 | (2.627)", "-2.02 | -8.63 | 1.402 | (1.491)", "-1.41 | -6.02 | 0.642 | (0.755)", "-0.71 | -3.02 | 0.141 | (0.275)", "0.00 | 0.00 | 0.000 | (0.146)", "0.25 | 1.07 | 0.014 | 0.114", "0.50 | 2.13 | 0.049 | 0.052", "0.75 | 3.20 | 0.100 | 0.013", "1.00 | 4.27 | 0.159 | 0.000", "1.71 | 7.29 | (0.346) | 0.100", "2.41 | 10.30 | (0.615) | 0.383", "3.12 | 13.32 | (1.157) | 0.916", "3.83 | 16.34 | – | 1.836"]}, "host_crystal": {"primitive_cell_Å": ["0.0000 2.8289 -2.8289", "-2.8285 -2.8288 0.0000", "0.0000 2.8289 2.8289"], "supercell_matrix": [[3, 6, 3], [3, 0, 3], [3, 0, -3]], "nearest_image_Å": 17, "means_over_directions_in_HSE06": {"optical_permittivity": 15.36, "static_permittivity": 15.4}, "masses_of_one_band_and_valley_in_HSE06": {"electron": {"density_of_states": 0.21, "harmonic_mean": 0.12}, "hole": {"density_of_states": 0.39, "harmonic_mean": 0.077}}}, "notes_on_the_results": {"notes_with_values_in_HSE06_unless_they_name_another_method": ["In HSE06, DD-r²SCAN and HISS the carrier changes its orbital on the defect between the minima. The curves keep to one orbital, so barriers beyond that change are less sure.", "In DD-r²SCAN the range of the electron's barrier includes an extension from a point at which two orbitals seem to mix, which tends to be too high.", "In r²SCAN the level lies outside the gap, so one of the two charges would give up its carrier to a band.", "In r²SCAN the level stops moving along the line before it reaches the conduction band. An excited state, which an extended curve may follow, or other motions could still take it there, so this doesn't show that electrons are captured slowly."]}, "run_times": ["HSE06 relaxation and search for lower electronic states in our DFT code, 3 runs (216 atoms): 56 to 67 s each on one H200.", "HSE06 in our DFT code: both charges' relaxations, the points of both curves, and the searches for lower electronic states (216 atoms): 685 s on one H200.", "HSE06 relaxation of the perfect supercell, and band edges in the primitive cell, in our DFT code (216 atoms): 19 s on one H200.", "HSE06 electron–phonon couplings with the band edges in our DFT code (216 atoms): 313 s on one H200.", "DD-r²SCAN in our DFT code: both charges' relaxations, the points of both curves, and the searches for lower electronic states (216 atoms): 1,126 s on one H200.", "DD-r²SCAN relaxation of the perfect supercell, and band edges in the primitive cell, in our DFT code (216 atoms): 26 s on one H200.", "HISS in our DFT code: both charges' relaxations, the points of both curves, and the searches for lower electronic states (216 atoms): 664 s on one H200.", "HISS relaxation of the perfect supercell, and band edges in the primitive cell, in our DFT code (216 atoms): 33 s on one H200.", "r²SCAN in our DFT code: both charges' relaxations, the points of both curves, and the searches for lower electronic states (216 atoms): 3,546 s on 32 vCPUs (AMD EPYC).", "r²SCAN relaxation of the perfect supercell, and band edges in the primitive cell, in our DFT code (216 atoms): 81 s on 32 vCPUs (AMD EPYC)."]}